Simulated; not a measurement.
{"formula": "Ca2YZn4Si4", "space_group": "Immm", "property": "orbital make-up of the electronic states", "method": {"name": "r²SCAN, with Löwdin's projections of the states", "program": "our DFT code", "known_error": "In our tests on 61 crystals, our DFT code and VASP agreed within 0.05 eV on a centre and 1 point on a share nine times in ten, but another choice of orbitals often changes a share by 10 to 60% of itself, and typically moves a centre by 0.1 eV, or by 0.3 for an early metal's d and 0.7 for a metal's p."}, "notes": ["Our DFT code projects the states on free atoms' orbitals, made orthogonal by Löwdin's method, and our own script averages over energy, so counts and shares are approximate.", "A shell's centre is the mean energy of the middle 80% of its filled states, over all its element's atoms, and its marks are the means around their 10% and 90% points. Its count includes its share of the bonds, so a formally empty shell has one too.", "In our tests against measurement (in arXiv:1505.05245 and arXiv:2007.11150), r²SCAN put the d states of Zn and Cd 1.6 to 3.2 eV too high.", "Energies are from the Fermi level, and states are counted down to −17 eV. A shell may have gaps between its marks, so its centre is a mean and needn't be a level. Weight in a distant band can pull a mark far out, and the centre too.", "Densities of states are of both spins, and are converged to about 5%, except beside narrow peaks and in dips. Those at the Fermi level are averaged over about 0.1 eV, so beside a steep edge they take in its tail.", "The rest of the states lies in shells that aren't named, such as most elements' outer s, or in no orbital, as between the atoms. Most metals' empty p shells aren't projected on, so their neighbours' counts and shares take in part of that weight.", "The empty d shell of Ca is projected on for the shares, and not for the counts.", "The d shells of Ca and Y are wide enough to take in part of the neighbours' states, so their weight in the filled states and at the Fermi level can be too high."], "values": {"filled_shells": {"Y 4d": {"electrons_per_atom": 2.3, "centre_eV": -2.36, "lower_mark_eV": -7.7, "upper_mark_eV": -0.3}, "Zn 3d": {"electrons_per_atom": 9.9, "centre_eV": -7.89, "lower_mark_eV": -8.3, "upper_mark_eV": -7.5}, "Si 3p": {"electrons_per_atom": 3.8, "centre_eV": -3.09, "lower_mark_eV": -6.7, "upper_mark_eV": -1.1}}, "states_at_the_fermi_level_per_eV_per_atom": 0.32, "mean_states_per_eV_per_atom_in_ranges_from_the_fermi_level": {"−1.5 to 0 eV": 0.32, "−0.3 to 0 eV": 0.29, "0 to 0.3 eV": 0.29, "0 to 1.5 eV": 0.23}, "shares_at_the_fermi_level_percent": {"Y 4d": 28, "Si 3p": 26, "Ca 3d": 22, "Zn 3d": 2, "the rest": 22}, "states_at_the_fermi_level_per_eV_per_atom_of_its_element": {"Ca 3d": 0.37, "Y 4d": 0.97, "Zn 3d": 0.014, "Si 3p": 0.23}}, "structure": {"cell": {"a": 4.117, "b": 4.11, "c": 24.719}, "sites": [["Ca", "4i", 0, 0, 0.3545], ["Y", "2b", 0, 0.5, 0.5], ["Zn", "4i", 0, 0, 0.0946], ["Zn", "4j", 0.5, 0, 0.2503], ["Si", "4i", 0, 0, 0.1911], ["Si", "4j", 0.5, 0, 0.4531]], "relaxed_in": "r²SCAN", "starting_structure": "a calculated one from the Open Quantum Materials Database"}, "ground_state": {"method": "r²SCAN", "program": "our DFT code", "energy_above_hull_meV_per_atom": 5, "magnetic_order": "none"}, "notes_on_the_results": {"notes": ["Within 1.5 eV of the Fermi level the density of states, per eV and atom and averaged over about 0.1 eV, is highest (0.43) at the lower end of that range. Within 1.5 eV of the Fermi level it is lowest (0.16) at +0.75 eV."]}, "run_times": {"this_property": ["Our DFT code, r²SCAN single point with density of states, 2 runs (11 atoms, 9×9×9 k-mesh, 16×16×16 k-mesh for the density of states): 53 to 57 s each on 16 vCPUs (AMD EPYC).", "Of these, the runs added for the analysis of the shells (methods run: r²SCAN) used 15 vCPU-minutes.", "Of these, the runs added for the analysis of the Fermi level (methods run: r²SCAN) used 14 vCPU-minutes.", "A calculation may also rest on runs that weren't added for it."]}}